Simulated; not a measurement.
{"formula": "Rb2LiBiCl6", "space_group": "Fm-3m", "property": "refractive index and optical absorption", "method": {"name": "r²SCAN+rVV10 by independent particles, moved to HSE06's gap, without excitons, local fields, phonons or spin–orbit coupling", "program": "dft", "known_error": "In our tests on 54 crystals with direct gaps over 1.2 eV, it missed the refractive index measured below the gap by 3% on average, while Abbe numbers were about a quarter too high, and absorption near the edge was often only half the measured."}, "notes": ["The onsets share the error of HSE06's gap. In our tests on 56 compounds of Tl, Pb or Bi, HSE06 without spin–orbit coupling missed the measured gap by 0.5 eV on average, and was usually too wide.", "The remaining notes are on the crystal's structure and ground state.", "Without spin–orbit coupling, the gap in r²SCAN+rVV10 of a compound of Pb, Bi or Po can be far wider than the real one, as it is in PbTe and Bi₂Te₃.", "With spin–orbit coupling a gap in r²SCAN+rVV10 is usually too narrow, so it needn't be nearer the real one than the gap without."], "caution": "Some of these results are doubtful; see the notes after them.", "structure": {"cell": {"a": 10.384}, "sites": [["Rb", "8c", 0.25, 0.25, 0.25], ["Li", "4a", 0, 0, 0], ["Bi", "4b", 0.5, 0.5, 0.5], ["Cl", "24e", 0.2418, 0, 0]], "relaxed_in": "r²SCAN+rVV10", "starting_structure": "a calculated one from the Materials Project"}, "values": {"refractive_index_at_long_wavelengths": 1.83, "electronic_permittivity": 3.37, "refractive_index_at_589_nm": 1.88, "abbe_number": 24, "onset_of_direct_absorption_at_1_per_μm_eV": 4.97, "onset_above_band_gap_eV": 0.43, "onset_of_direct_absorption_at_10_per_μm_eV": 4.99, "direct_absorption_at_589_nm_per_μm": 0, "efficiency_of_an_ideal_solar_cell_0.5_μm_thick_by_direct_absorption_percent": 0.0}, "ground_state": {"method": "r²SCAN+rVV10", "program": "dft", "energy_above_hull_meV_per_atom": 23, "magnetic_order": "none"}, "notes_on_the_results": {"notes": ["Every transition is moved up by 0.52 eV, which makes the least direct gap 4.97 eV, as in HSE06. The band gap in HSE06 is 4.53 eV, and without phonons nothing is absorbed between the two.", "The transition across r²SCAN+rVV10's least direct gap, at L, is allowed: its Kane energy 2|p|²/m is 1.59 eV, as a mean over polarisations.", "Up to 12 eV, the mean ε₂, smoothed by 0.1 eV, has peaks of 5.2 at 5.6 eV, 4.2 at 6.5 eV and 4.7 at 9.7 eV.", "Spin–orbit coupling, which is left out, narrows the least direct gap by 1.08 eV, and may move the onsets by as much."]}, "run_times": {"this_property": ["HSE06 single point with band energies, 2 runs (10 atoms, 3×3×3 k-mesh): 8 s (bands at 1 k-point) and 10 s (bands at 3 k-points) on 16 vCPUs (AMD EPYC).", "r²SCAN+rVV10 single point with independent-particle optics (10 atoms, 4×4×4 k-mesh, 90 bands, k·p interpolation between the k-points): 25 s on 4 vCPUs (AMD EPYC).", "r²SCAN+rVV10 single point with independent-particle optics (10 atoms, 4×4×4 k-mesh, 1 k-point for the optics, 25 empty bands): 13 s on 4 vCPUs (AMD EPYC).", "Together these used 7.3 vCPU-minutes."]}}